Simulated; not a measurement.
{"formula": "ZnAlCrO4", "space_group": "Imma", "property": "band gap", "method": {"name": "HSE06, without phonons or spin–orbit coupling", "program": "dft", "known_error": "In our tests on 44 magnetic insulators of 3d metals, HSE06 missed the measured gap, mostly an edge of absorption, by 0.7 eV on average, and was usually too wide."}, "notes": ["Whether the gap is direct is judged in the zone of the magnetic cell, which is twice as large as the crystal's primitive cell and folds its bands.", "Excitations within a partly filled d shell can absorb light far below this gap.", "The remaining notes are on the crystal's structure and ground state.", "r²SCAN+U can choose the wrong magnetic order, or give one to a crystal that really has none."], "values": {"band_gap_eV": 5.05, "gap_type": "indirect", "least_direct_gap_eV": 5.13, "sizes_of_the_largest_moments_within_atomic_spheres_μB": {"Cr": 2.46}}, "structure": {"cell": {"a": 5.763, "b": 5.816, "c": 8.246}, "sites": [["Zn", "4e", 0, 0.25, 0.6264], ["Al", "4c", 0.25, 0.25, 0.25], ["Cr", "4a", 0, 0, 0], ["O", "8h", 0, 0.0308, 0.241], ["O", "8i", 0.2325, 0.25, 0.0198]], "relaxed_in": "r²SCAN+U (U = 1 eV on Cr)", "starting_structure": "a calculated one, made by putting other elements into a structure from the Materials Project or the Crystallography Open Database and relaxing it with the learned potential PET-OMat"}, "ground_state": {"method": "r²SCAN+U", "program": "dft", "energy_above_hull_meV_per_atom": 2, "band_gap_eV": 3.52, "magnetic_order": "antiferromagnetic"}, "run_times": {"this_property": ["HSE06 single point with band energies (28 atoms, 24 k-points, bands at 5 k-points, spin-polarised): 44 s on 16 vCPUs (AMD EPYC)."]}}